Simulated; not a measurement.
{"material": "Re(0001) on BaO-ended BaSnO₃(001) (cubic perovskite structure)", "family": "metal films on oxides and halides", "design": {"metal": "Re(0001)", "substrate": "BaSnO3(001):BaO"}, "interface": "Re(0001) on BaO-ended BaSnO₃(001) (cubic perovskite structure)", "metal_structure": "hcp", "model": "A clean film on a clean face, at 0 K. It is strained to a common cell with at least six of its atoms to a layer, and never to a smaller one or a multiple of that, even where the two lattices match, so it usually meets the face at many different sites. The work of adhesion is the work to part them, or twice the metal's surface energy if that is less. The contact angle follows from it by the Young–Dupré equation.", "method": "r²SCAN+rVV10 with PAW at 450 eV, in the DFT code. The learned potential PET-MAD searched for the face's reconstruction and the film's placing, and DFT relaxed the lowest that it found, with the ceramic's lower half held and the film's outer layers rigid. There is no dipole correction. Each material's crystal and surface energy, and an insulator's band edges, were calculated once beforehand, and aren't among this design's timed runs.", "check_against_measurements": {"summary": "The work of adhesion was compared with published wetting, mostly read at second hand (Harding 1970, Ogino 1973, Li 1992, Gladkikh 2015, and others). Nearly all is of liquid drops, whose works were divided by 0.78, the median ratio of the liquids' measured tensions to the calculated surface energies. On 46 pairs, changes were 0.73 J/m² off, against 0.84 for predicting none, but changes of substrate alone were no better than predicting none, and Fe, Co and Ni on silica came out about 1 J/m² too low. So the least change is supported only for a change of metal. A single contact angle, fitted to all pairs, does better, at 0.60. Pairs that reacted in the laboratory were left out, though some are allowed here, such as Ti on MgO. The angle was not scored, and the height and the barrier are unchecked. Three pairs that were found later, on Y₂O₃ and BaTiO₃, were missed by 0.4 to 0.6 J/m², and leave those figures nearly as they are. Only 16 of the listed crystals were compared, so the rest are unchecked, as are films of Sb, Bi and compounds.", "properties": {"work of adhesion": {"bar": "missed, with an error in a change of 0.73 J/m² where at most 0.45 was allowed, and 73% of signs right where 80% were needed", "least_change_taken_as_resolved": "0.8 J/m²"}}, "failed": {"a work of adhesion's change between two substrates": "an error in a change of 0.68 J/m², against a bar of 0.45 and 0.60 for predicting no change"}}, "warnings": ["A barrier below about 1 eV may be no barrier at all, since r²SCAN's Fermi level stops near its own conduction edge, which lies up to 0.8 eV below HSE06's."], "caution": "Some of these results are doubtful; see the notes after them.", "work_of_adhesion_J_per_m2": 0.85, "work_to_part_J_per_m2": 0.85, "work_to_part_before_sides_relax_J_per_m2": 2.53, "work_to_part_by_PET_MAD_J_per_m2": 0.83, "given_back_as_sides_relax_J_per_m2": {"film": 0.61, "ceramic": 1.06}, "contact_angle_degrees": 137, "metal_surface_energy_J_per_m2": 3.21, "ceramic_surface_energy_mean_of_both_faces_J_per_m2": 1.4, "first_layer_above_highest_ceramic_atom_angstrom": 2.22, "first_layer_to_nearest_ceramic_atom": {"Re–Ba": {"least_angstrom": 3.39, "mean_angstrom": 3.64, "film_atoms": 15, "film_atoms_near_the_least": 10, "near_means_within_angstrom": 0.35}, "Re–O": {"least_angstrom": 1.83, "mean_angstrom": 3.25, "film_atoms": 15, "film_atoms_near_the_least": 3, "near_means_within_angstrom": 0.35}, "Re–Sn": {"least_angstrom": 4.77, "mean_angstrom": 5.52, "film_atoms": 15, "film_atoms_near_the_least": 3, "near_means_within_angstrom": 0.35}}, "in_the_top_angstrom_of_a_cell_of_the_bare_face": "1 O and 1 Ba", "area_angstrom2": 101.8, "film_principal_strains": [0.0366, -0.0025], "angle_as_laid_between_film_shortest_in_plane_bond_and_face_shortest_repeat_degrees": 0.0, "k_mesh": [3, 2, 1], "electron_barrier_with_HSE06_edges_eV": -0.94, "ceramic_HSE06_gap_on_its_mesh_eV": 2.64, "barrier_range_over_the_middle_atoms_eV": 0.83, "barrier_definition": "The bulk's HSE06 conduction edge, lined up on the electrostatic potential at the slab's middle atoms, less the slab's r²SCAN+rVV10 Fermi level. The range is the span of those atoms' line-ups. That span is between single sites of a thin, relaxed slab, and isn't the mean's error. In 173 test designs the innermost atoms alone moved the mean by at most about 0.25 eV.", "bulk_HSE06_and_r2SCAN_edges_seconds_on_16_CPUs": 5, "structure_relaxed_by_PET_MAD": {"cell_angstrom": [[-8.237, 0.0, 0.0], [-4.118, -12.355, 0.0], [0.0, 0.0, 27.132]], "elements": ["Ba", "Ba", "Ba", "Ba", "Ba", "Ba", "O", "O", "O", "O", "O", "O", "Sn", "Sn", "Sn", "Sn", "Sn", "Sn", "O", "O", "O", "O", "O", "O", "O", "O", "O", "O", "O", "O", "Ba", "Ba", "Ba", "Ba", "Ba", "Ba", "O", "O", "O", "O", "O", "O", "Sn", "Sn", "Sn", "Sn", "Sn", "Sn", "O", "O", "O", "O", "O", "O", "O", "O", "O", "O", "O", "O", "Re", "Re", "Re", "Re", "Re", "Re", "Re", "Re", "Re", "Re", "Re", "Re", "Re", "Re", "Re", "Re", "Re", "Re", "Re", "Re", "Re", "Re", "Re", "Re", "Re", "Re", "Re", "Re", "Re", "Re", "Re", "Re", "Re", "Re", "Re", "Re", "Re", "Re", "Re", "Re", "Re", "Re", "Re", "Re", "Re", "Re", "Re", "Re", "Re", "Re", "Re", "Re", "Re", "Re", "Re", "Re", "Re", "Re", "Re", "Re"], "positions_angstrom": [[-8.226, -8.234, 11.723], [-8.059, -4.104, 11.766], [-4.105, -8.228, 11.722], [-4.294, -4.109, 11.762], [-8.412, -12.364, 11.765], [-3.943, -12.359, 11.768], [-6.155, -9.591, 12.754], [-6.172, -6.092, 11.645], [-10.289, -10.364, 11.647], [-10.271, -6.79, 12.722], [-2.016, -1.991, 12.643], [-6.176, -2.054, 11.63], [-6.174, -10.311, 9.512], [-6.175, -6.174, 9.641], [-10.292, -10.292, 9.642], [-2.054, -6.155, 9.513], [-2.056, -2.056, 9.549], [-6.176, -2.055, 9.608], [-8.168, -10.317, 9.76], [-8.296, -6.151, 9.755], [-4.178, -10.318, 9.76], [-4.05, -6.149, 9.759], [-4.047, -2.058, 9.764], [-8.302, -2.057, 9.759], [-6.171, -8.278, 9.71], [-6.173, -4.107, 9.571], [-10.291, -8.189, 9.707], [-2.055, -4.113, 9.976], [-2.055, 0.001, 9.971], [-6.172, -0.005, 9.571], [-8.237, -8.237, 7.528], [-8.237, -4.118, 7.528], [-4.118, -8.237, 7.528], [-4.118, -4.118, 7.528], [-4.118, 0.0, 7.528], [0.0, 0.0, 7.528], [-6.178, -10.296, 7.528], [-6.178, -6.177, 7.528], [-10.296, -10.296, 7.528], [-2.059, -6.177, 7.528], [-2.059, -2.059, 7.528], [-6.178, -2.059, 7.528], [-6.177, -10.296, 5.517], [-6.177, -6.178, 5.517], [-10.296, -10.296, 5.517], [-10.296, -6.178, 5.517], [-2.059, -2.06, 5.517], [-6.177, -2.06, 5.517], [-8.236, -10.296, 5.5], [-8.236, -6.178, 5.5], [-4.118, -10.296, 5.5], [-4.118, -6.178, 5.5], [-4.118, -2.059, 5.5], [-8.236, -2.059, 5.5], [-6.177, -8.237, 5.5], [-6.177, -4.119, 5.5], [-10.295, -8.237, 5.5], [-2.059, -4.119, 5.5], [-2.059, -0.0, 5.5], [-6.177, -0.0, 5.5], [-15.759, -2.0, 15.102], [-10.263, -2.0, 14.459], [-8.901, -4.457, 15.116], [-13.004, -2.001, 15.103], [-11.635, -4.462, 15.12], [-10.268, -6.862, 14.545], [-14.387, -4.479, 15.112], [-12.992, -6.92, 15.118], [-11.649, -9.411, 15.111], [-15.775, -6.921, 15.116], [-14.385, -9.54, 14.58], [-13.019, -11.914, 15.117], [-17.123, -9.405, 15.113], [-15.757, -11.914, 15.12], [-18.507, -11.872, 15.106], [-8.917, -1.172, 17.171], [-11.61, -1.173, 17.172], [-10.264, -3.578, 17.192], [-14.382, -1.161, 17.185], [-13.01, -3.626, 17.197], [-11.613, -6.113, 17.169], [-15.755, -3.625, 17.196], [-14.383, -6.1, 17.204], [-13.042, -8.592, 17.162], [-17.152, -6.112, 17.166], [-15.724, -8.591, 17.162], [-14.384, -10.998, 17.185], [-10.266, -8.536, 17.168], [-17.125, -11.032, 17.198], [-11.641, -11.032, 17.198], [-15.754, -1.986, 19.407], [-10.263, -1.986, 19.407], [-8.89, -4.457, 19.407], [-13.008, -1.986, 19.407], [-11.636, -4.457, 19.407], [-10.263, -6.928, 19.407], [-14.381, -4.457, 19.407], [-13.008, -6.928, 19.407], [-11.636, -9.399, 19.407], [-15.754, -6.928, 19.407], [-14.381, -9.399, 19.407], [-13.008, -11.87, 19.407], [-17.127, -9.399, 19.407], [-15.754, -11.87, 19.407], [-18.499, -11.87, 19.407], [-8.89, -1.162, 21.632], [-11.636, -1.162, 21.632], [-10.263, -3.633, 21.632], [-14.381, -1.162, 21.632], [-13.008, -3.633, 21.632], [-11.636, -6.104, 21.632], [-15.754, -3.633, 21.632], [-14.381, -6.104, 21.632], [-13.008, -8.575, 21.632], [-17.127, -6.104, 21.632], [-15.754, -8.575, 21.632], [-14.381, -11.046, 21.632], [-10.263, -8.575, 21.632], [-17.127, -11.046, 21.632], [-11.636, -11.046, 21.632]]}, "structure_relaxed_by_DFT": {"cell_angstrom": [[-8.237, 0.0, 0.0], [-4.118, -12.355, 0.0], [0.0, 0.0, 27.132]], "elements": ["Ba", "Ba", "Ba", "Ba", "Ba", "Ba", "O", "O", "O", "O", "O", "O", "Sn", "Sn", "Sn", "Sn", "Sn", "Sn", "O", "O", "O", "O", "O", "O", "O", "O", "O", "O", "O", "O", "Ba", "Ba", "Ba", "Ba", "Ba", "Ba", "O", "O", "O", "O", "O", "O", "Sn", "Sn", "Sn", "Sn", "Sn", "Sn", "O", "O", "O", "O", "O", "O", "O", "O", "O", "O", "O", "O", "Re", "Re", "Re", "Re", "Re", "Re", "Re", "Re", "Re", "Re", "Re", "Re", "Re", "Re", "Re", "Re", "Re", "Re", "Re", "Re", "Re", "Re", "Re", "Re", "Re", "Re", "Re", "Re", "Re", "Re", "Re", "Re", "Re", "Re", "Re", "Re", "Re", "Re", "Re", "Re", "Re", "Re", "Re", "Re", "Re", "Re", "Re", "Re", "Re", "Re", "Re", "Re", "Re", "Re", "Re", "Re", "Re", "Re", "Re", "Re"], "positions_angstrom": [[-8.237, -8.224, 11.68], [-8.087, -4.118, 11.715], [-4.104, -8.219, 11.68], [-4.268, -4.114, 11.714], [-8.397, -12.36, 11.715], [-3.958, -12.358, 11.715], [-6.163, -9.686, 12.646], [-6.176, -6.093, 11.626], [-10.294, -10.371, 11.629], [-10.283, -6.699, 12.593], [-2.044, -2.064, 12.501], [-6.177, -2.058, 11.618], [-6.176, -10.302, 9.523], [-6.176, -6.174, 9.628], [-10.295, -10.296, 9.629], [-2.058, -6.167, 9.524], [-2.058, -2.057, 9.562], [-6.178, -2.06, 9.6], [-8.183, -10.313, 9.716], [-8.288, -6.158, 9.71], [-4.169, -10.311, 9.715], [-4.064, -6.157, 9.711], [-4.062, -2.058, 9.719], [-8.291, -2.058, 9.716], [-6.176, -8.267, 9.669], [-6.176, -4.109, 9.546], [-10.294, -8.202, 9.668], [-2.058, -4.118, 9.928], [-2.058, 0.003, 9.934], [-6.177, -0.008, 9.55], [-8.237, -8.237, 7.528], [-8.237, -4.118, 7.528], [-4.118, -8.237, 7.528], [-4.118, -4.118, 7.528], [-4.118, 0.0, 7.528], [0.0, 0.0, 7.528], [-6.178, -10.296, 7.528], [-6.178, -6.177, 7.528], [-10.296, -10.296, 7.528], [-2.059, -6.177, 7.528], [-2.059, -2.059, 7.528], [-6.178, -2.059, 7.528], [-6.177, -10.296, 5.517], [-6.177, -6.178, 5.517], [-10.296, -10.296, 5.517], [-10.296, -6.178, 5.517], [-2.059, -2.06, 5.517], [-6.177, -2.06, 5.517], [-8.236, -10.296, 5.5], [-8.236, -6.178, 5.5], [-4.118, -10.296, 5.5], [-4.118, -6.178, 5.5], [-4.118, -2.059, 5.5], [-8.236, -2.059, 5.5], [-6.177, -8.237, 5.5], [-6.177, -4.119, 5.5], [-10.295, -8.237, 5.5], [-2.059, -4.119, 5.5], [-2.059, -0.0, 5.5], [-6.177, -0.0, 5.5], [-15.748, -2.001, 14.936], [-10.278, -2.016, 14.334], [-8.91, -4.443, 14.983], [-13.04, -2.0, 14.94], [-11.652, -4.447, 14.979], [-10.275, -6.832, 14.459], [-14.396, -4.514, 14.986], [-13.016, -6.949, 14.978], [-11.634, -9.439, 14.97], [-15.778, -6.953, 14.978], [-14.394, -9.475, 14.484], [-13.043, -11.934, 14.979], [-17.159, -9.443, 14.968], [-15.747, -11.93, 14.98], [-18.513, -11.862, 14.972], [-8.921, -1.182, 16.976], [-11.629, -1.18, 16.978], [-10.276, -3.573, 17.007], [-14.394, -1.17, 17.024], [-13.022, -3.636, 17.034], [-11.623, -6.118, 16.99], [-15.766, -3.636, 17.035], [-14.393, -6.096, 17.057], [-13.044, -8.584, 16.996], [-17.163, -6.116, 16.991], [-15.74, -8.584, 16.994], [-14.393, -10.986, 17.008], [-10.274, -8.554, 16.987], [-17.135, -11.042, 17.043], [-11.653, -11.043, 17.042], [-15.762, -2.003, 19.261], [-10.27, -2.003, 19.261], [-8.898, -4.474, 19.261], [-13.016, -2.003, 19.261], [-11.643, -4.474, 19.261], [-10.27, -6.945, 19.261], [-14.389, -4.474, 19.261], [-13.016, -6.945, 19.261], [-11.643, -9.416, 19.261], [-15.762, -6.945, 19.261], [-14.389, -9.416, 19.261], [-13.016, -11.887, 19.261], [-17.134, -9.416, 19.261], [-15.762, -11.887, 19.261], [-18.507, -11.887, 19.261], [-8.898, -1.18, 21.486], [-11.643, -1.18, 21.486], [-10.27, -3.651, 21.486], [-14.389, -1.18, 21.486], [-13.016, -3.651, 21.486], [-11.643, -6.122, 21.486], [-15.761, -3.651, 21.486], [-14.389, -6.122, 21.486], [-13.016, -8.593, 21.486], [-17.134, -6.122, 21.486], [-15.761, -8.593, 21.486], [-14.389, -11.064, 21.486], [-10.27, -8.593, 21.486], [-17.134, -11.064, 21.486], [-11.643, -11.064, 21.486]]}, "notes_on_the_results": {"known_limit": "The size of a negative barrier is unsure. Such a value says only that this method finds no barrier, with r²SCAN+rVV10's Fermi level above even HSE06's bulk conduction edge. On this face the value doesn't converge with the slab's thickness, as the ceramic's edge slopes right through the slab, perhaps because the film charges its tin-ended far face. ", "warnings": ["This interface has reacted: the film has pulled 3 O out of place, breaking each one's shortest bond to the ceramic. So these works are not those of an intact interface.", "The ceramic's top, from which the height is taken, is at its highest O, and 0.99 Å above the bare face's. Of the atoms in its outer 1 Å, 3 of 6 O have risen by 0.85 to 0.99 Å and 6 of 6 Ba have risen by 0.15 to 0.18 Å. The rest have kept their heights within 0.1 Å."]}, "run_times": ["search of a film's placings with PET-MAD (120 atoms): 119 s on 16 vCPUs (AMD EPYC).", "r²SCAN+rVV10 relaxation of a slab, 5 runs (60 to 120 atoms): 29 to 626 s each on 16 vCPUs (AMD EPYC).", "r²SCAN+rVV10 levels of a slab (120 atoms): 83 s on 16 vCPUs (AMD EPYC)."]}